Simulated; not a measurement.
{"formula": "La2Al2Ge", "space_group": "Cmcm", "property": "orbital make-up of the electronic states", "method": {"name": "r²SCAN, with Löwdin's projections of the states", "program": "our DFT code", "known_error": "In our tests on 61 crystals, our DFT code and VASP agreed within 0.05 eV on a centre and 1 point on a share nine times in ten, but another choice of orbitals often changes a share by 10 to 60% of itself, and typically moves a centre by 0.1 eV, or by 0.3 for an early metal's d and 0.7 for a metal's p."}, "notes": ["Our DFT code projects the states on free atoms' orbitals, made orthogonal by Löwdin's method, and our own script averages over energy, so counts and shares are approximate.", "A shell's centre is the mean energy of the middle 80% of its filled states, over all its element's atoms, and its marks are the means around their 10% and 90% points. Its count includes its share of the bonds, so a formally empty shell has one too.", "Energies are from the Fermi level, and states are counted down to −12 eV, or −17 for La 5d, Al 3p, Ge 4s and Ge 4p. A shell may have gaps between its marks, so its centre is a mean and needn't be a level. Weight in a distant band can pull a mark far out, and the centre too.", "Densities of states are of both spins, and are converged to about 5%, except beside narrow peaks and in dips. Those at the Fermi level are averaged over about 0.1 eV, so beside a steep edge they take in its tail.", "The rest of the states lies in shells that aren't named, such as most elements' outer s, or in no orbital, as between the atoms. Most metals' empty p shells aren't projected on, so their neighbours' counts and shares take in part of that weight.", "The d shell of La is wide enough to take in part of the neighbours' states, so its weight in the filled states and at the Fermi level can be too high.", "The f shell of La is empty in the free atom, so its count is mixed in from other states, and its weight in the filled states and at the Fermi level depends much on the projection.", "The remaining notes are on the crystal's structure and ground state.", "r²SCAN can give a metal moments that are too large, or that the real one lacks, and can choose the wrong order."], "caution": "The crystal's structure or ground state is in some doubt; see the notes after the results.", "values": {"filled_shells": {"La 5d": {"electrons_per_atom": 2.2, "centre_eV": -1.65, "lower_mark_eV": -5.8, "upper_mark_eV": -0.3}, "La 4f": {"electrons_per_atom": 0.1, "centre_eV": -1.47, "lower_mark_eV": -4.3, "upper_mark_eV": -0.2}, "Al 3p": {"electrons_per_atom": 2.2, "centre_eV": -2.31, "lower_mark_eV": -6.9, "upper_mark_eV": -0.5}, "Ge 4s": {"electrons_per_atom": 1.3, "centre_eV": -8.52, "lower_mark_eV": -9.2, "upper_mark_eV": -5.1}, "Ge 4p": {"electrons_per_atom": 3.0, "centre_eV": -2.25, "lower_mark_eV": -4.6, "upper_mark_eV": -1.1}}, "states_at_the_fermi_level_per_eV_per_atom": 0.4, "mean_states_per_eV_per_atom_in_ranges_from_the_fermi_level": {"−1.5 to 0 eV": 0.65, "−0.3 to 0 eV": 0.48, "0 to 0.3 eV": 0.45, "0 to 1.5 eV": 0.55}, "shares_at_the_fermi_level_percent": {"La 5d": 62, "Al 3p": 22, "La 4f": 5, "Ge 4p": 5, "the rest": 6}, "states_at_the_fermi_level_per_eV_per_atom_of_its_element": {"La 5d": 0.63, "La 4f": 0.053, "Al 3p": 0.22, "Ge 4s": 0.005, "Ge 4p": 0.093}}, "structure": {"cell": {"a": 4.17, "b": 27.111, "c": 4.58}, "sites": [["La", "4c", 0, 0.0744, 0.25], ["La", "4c", 0, 0.705, 0.25], ["Al", "4c", 0, 0.3814, 0.25], ["Al", "4c", 0, 0.4766, 0.25], ["Ge", "4c", 0, 0.8268, 0.25]], "relaxed_in": "r²SCAN", "starting_structure": "a calculated one from the Materials Project"}, "ground_state": {"method": "r²SCAN", "program": "our DFT code", "energy_above_hull_meV_per_atom": 2, "magnetic_order": "ferromagnetic", "kind_of_order_is_decided_in_this_method": false}, "notes_on_the_results": {"notes": ["Within 1.5 eV of the Fermi level the density of states, per eV and atom and averaged over about 0.1 eV, is highest (1.14) at the upper end of that range. Within 1.5 eV of the Fermi level it is lowest (0.37) at −1.05 eV.", "The remaining notes are on the crystal's structure and ground state.", "The magnetic order is undecided, since the lowest states are too close to rank with confidence."]}, "run_times": {"this_property": ["Our DFT code, r²SCAN single point with density of states (10 atoms, 648 k-points, 3,584-point k-mesh for the density of states, spin-polarised): 2.2 min on 16 vCPUs (AMD EPYC)."]}}